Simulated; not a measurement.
{"formula": "La3RuBr3", "space_group": "I4_132", "property": "electric field gradients and quadrupole couplings", "method": {"name": "r²SCAN+rVV10", "program": "dft", "known_error": "In our tests on 74 crystals, 83 quadrupole couplings of various elements lay typically 10% from the measured ones, and within 25% four times in five, though small ones can be far off."}, "notes": ["The gradients are for atoms at rest. Vzz is the tensor's principal value of largest size. A coupling is the size of eQVzz/h, for the isotope's tabulated quadrupole moment Q (Stone, IAEA, INDC(NDS)-0833, 2021).", "The remaining notes are on the crystal's structure and ground state.", "A real form can lie above another if it is made at high pressure or temperature. DFT can also misrank two forms, as r²SCAN puts rutile above anatase, and hcp Co above bcc."], "caution": "Some of these results are doubtful; see the notes after them.", "structure": {"cell": {"a": 12.059}, "sites": [["La", "24g", 0.125, 0.1104, 0.3604], ["Ru", "8a", 0.125, 0.125, 0.125], ["Br", "24h", 0.125, 0.3845, 0.8655]], "relaxed_in": "r²SCAN+rVV10", "starting_structure": "a measured one from the Crystallography Open Database"}, "values": {"sites": {"La": {"Vzz_1e21_V_per_m2": 3.47, "asymmetry": 0.55, "isotope": "139La", "quadrupole_coupling_size_MHz": 17.3, "highest_NQR_line_MHz": 3.59}, "Ru": {"Vzz_1e21_V_per_m2": -6.99, "asymmetry": 0.0, "isotope": "101Ru", "quadrupole_coupling_size_MHz": 77.8, "highest_NQR_line_MHz": 23.3}, "Br": {"Vzz_1e21_V_per_m2": 4.03, "asymmetry": 0.38, "Vzz_axis": "towards a neighbouring La", "isotope": "79Br", "quadrupole_coupling_size_MHz": 30.1, "highest_NQR_line_MHz": 15.4}}}, "ground_state": {"method": "r²SCAN+rVV10", "program": "dft", "energy_above_hull_meV_per_atom": 11, "magnetic_order": "none"}, "notes_on_the_results": {"notes": ["By Löwdin's projections, Br's p orbital along the axis of Vzz holds 1.76 electrons, and the two across it 1.80 each on average. These counts move charge from anions to cations, so they compare only between sites with like neighbours, and to about 0.03 electron. In our tests an imbalance of under 0.2 electron followed the gradient poorly.", "At La and Ru, a coarser mesh of k-points may change the gradient by up to a quarter, or by 0.04 × 10²¹ V/m² where it is small.", "The remaining notes are on the crystal's structure and ground state.", "The crystal lies 11 meV per atom above another structure of this formula, one built by analogy with a form of Pr₃RuBr₃, in space group P2_1/m."]}, "run_times": {"this_property": ["r²SCAN+rVV10 single point with electric field gradients, 2 runs (28 atoms): 23 s (5×5×5 k-mesh) and 23 s (4×4×4 k-mesh) on 16 vCPUs (AMD EPYC).", "r²SCAN+rVV10 single point (28 atoms, 5×5×5 k-mesh): 47 s on 16 vCPUs (AMD EPYC).", "Together these used 25 vCPU-minutes."]}}